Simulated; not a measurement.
{"formula": "Ce4ThN5H4", "space_group": "I-4", "property": "relaxed structure and formation energy", "method": {"name": "r²SCAN", "program": "our DFT code", "known_error": "On compounds other than oxides and halides in our tests, it missed measured formation enthalpies by 0.06 eV per atom and volumes by 1.6% on average. Its competing phases and elements may have used any of our builds. Put on one zero, their energies agreed within 0.13 meV per atom in nine of ten, but about one magnetic run in fifty ended in another state."}, "notes": ["A learned potential took the relaxation's first steps, and DFT finished it. No distortion of lower symmetry was looked for, except any that an order of spins or orbitals brings, so the crystal may be unstable against one.", "The values with spin–orbit coupling rest on a further run, with no atom moved and the spins started along c. All the others leave it out. In our tests on ThN and ThTe, the coupling raised the formation energy by 0.01 eV per atom in our DFT code, but by 0.06 and 0.03 in VASP.", "The hull is built from a list of measured and predicted phases of these elements, in the same method. Most of those were relaxed by a learned potential and then loosely by DFT, which in a few left the potential's cell as it was.", "In our tests the cohesive energies of Th to Cm missed by up to 1 eV per atom.", "The formation energy leaves out zero-point energy, which matters with so much hydrogen.", "A label such as N1 counts that element's sites, in the structure's order.", "The formation energy is relative to fcc Ce, fcc Th, N₂ molecules and H₂ molecules.", "Our list of phases has no other structure of this formula, so none was compared.", "r²SCAN leaves the 4f electron of trivalent Ce at the Fermi level, which can make an insulator a metal. A partly filled 4f shell has several states in r²SCAN, and a calculation can end in one that is up to 0.1 eV per atom above the lowest.", "Thorium has no stable isotope, so this crystal is radioactive.", "r²SCAN can choose the wrong magnetic order, or give one to a crystal that really has none."], "caution": "Some of these results are doubtful; see the notes after them.", "values": {"formation_energy_eV_per_atom": -1.3, "energy_above_hull_meV_per_atom": 27, "cohesive_energy_eV_per_atom": 5.24, "band_gap_eV": 0.19, "gap_is_direct": true, "least_direct_gap_eV": 0.19, "density_g_per_cm3": 7.03, "volume_Å3_per_atom": 14.61, "magnetic_order": "ferromagnetic", "kind_of_order_is_decided_in_this_method": false, "net_moment_μB_per_formula_unit": 1.0, "formation_energy_with_spin_orbit_eV_per_atom": -1.306, "band_gap_with_spin_orbit_eV": 0.18, "dimensions_of_bonding": 3, "is_polar": false, "nearest_neighbours_Å": {"Ce–N": 2.32, "Ce–H": 2.34, "Th–H": 2.37}, "neighbours": {"Ce": "4 N (1 at 2.32, 1 at 2.36 and 2 at 2.37 Å), 3 H (1 at 2.34, 1 at 2.35 and 1 at 2.36 Å), 3 Th (1 at 3.83, 1 at 3.86 and 1 at 3.89 Å) and 9 Ce at 3.83 to 3.95 Å", "Th": "4 H at 2.37 Å, 4 N at 2.42 Å and 12 Ce (4 at 3.83, 4 at 3.86 and 4 at 3.89 Å) [ThH₄N₄ cube]", "N1": "4 Ce at 2.37 Å", "N2": "3 Ce (1 at 2.32, 1 at 2.36 and 1 at 2.37 Å) and 1 Th at 2.42 Å", "H": "3 Ce (1 at 2.34, 1 at 2.35 and 1 at 2.36 Å) and 1 Th at 2.37 Å"}, "lowest_mixture_of_other_formulas": [{"formula": "CeNH", "space_group": "F-43m", "share_of_atoms": 0.643, "formation_energy_eV_per_atom": -1.198, "structure_is_from": "Alexandria"}, {"formula": "ThNH", "space_group": "F-43m", "share_of_atoms": 0.214, "formation_energy_eV_per_atom": -1.464, "structure_is_from": "OQMD"}, {"formula": "CeN", "space_group": "Fm-3m", "share_of_atoms": 0.143, "formation_energy_eV_per_atom": -1.7, "structure_is_from": "the Materials Project"}], "energy_above_that_mixture_meV_per_atom": 27}, "structure": {"cell": {"a": 8.638, "c": 5.484}, "sites": [["Ce", "8g", 0.1023, 0.2973, 0.4929], ["Th", "2a", 0, 0, 0], ["N", "2c", 0, 0.5, 0.25], ["N", "8g", 0.1008, 0.7944, 0.7454], ["H", "8g", 0.0997, 0.8001, 0.2522]], "relaxed_in": "r²SCAN", "before_relaxation": {"source": "a calculated one, made by putting other elements into a structure from the Materials Project or the Crystallography Open Database and relaxing it with the learned potential PET-OMat", "space_group": "I-4", "cell": {"a": 8.645, "c": 5.525}, "sites": [["Ce", "8g", 0.1036, 0.2957, 0.4899], ["Th", "2a", 0, 0, 0], ["N", "2c", 0, 0.5, 0.25], ["N", "8g", 0.0985, 0.7931, 0.748], ["H", "8g", 0.0997, 0.8001, 0.2536]]}}, "notes_on_the_results": {"notes": ["Another state ties with parallel spins, which are shown by convention.", "Through its 4 N and 3 H, Ce shares edges with 6 Ce and 3 Th, and corners with 3 Ce. Through its 4 N and 4 H, Th shares edges with 12 Ce.", "The magnetic order is undecided, since the lowest states are too close to rank with confidence.", "The band gap is direct, at the zone-boundary point k = (1, 0, 0). Both edges of the gap belong to the majority spin. Here k is in the reciprocal axes of the conventional cell.", "Spin–orbit coupling changes the gap by at most a third, and on average narrows the direct gaps by under a third of the least one, so the bands are taken not to be inverted by it.", "In r²SCAN, a gap as narrow as this crystal's is often half the real one, or less."]}, "run_times": {"relaxation_and_ground_state": ["The learned potential PET-MAD, first guess at the structure, which DFT may not use (14 atoms): 14 s on 4 vCPUs (AMD EPYC).", "Our DFT code, r²SCAN single point, 4 runs (14 atoms): from 16 s (96 k-points, light settings) to 66 s (96 k-points, spin-polarised, light settings) on 4 vCPUs (Intel Xeon), summing to 2.2 min.", "Our DFT code, r²SCAN single point, 14 runs (spin-polarised): from 12 s (14 atoms, 192 k-points, light settings) to 2.0 min (28 atoms, 96 k-points, light settings) on 16 vCPUs (Intel Xeon), summing to 10 min.", "Our DFT code, r²SCAN relaxation (14 atoms, 96 k-points, spin-polarised, 5 steps): 19 s on 16 vCPUs (Intel Xeon).", "Our DFT code, r²SCAN single point with band energies, 2 runs (14 atoms, 180 k-points, spin-polarised): 15 s (bands at 6 k-points) and 33 s (bands at 107 k-points) on 16 vCPUs (Intel Xeon).", "Our DFT code, r²SCAN single point with band energies (14 atoms, 81 k-points, bands at 14 k-points, spin-polarised): 48 s on 4 vCPUs (Intel Xeon).", "Our DFT code, r²SCAN+SOC single point with band energies, 2 runs (14 atoms, 81 k-points): 20 s (with a search for the band edges over many further k-points) and 24 s (bands at 14 k-points) on 16 vCPUs (Intel Xeon).", "Together these used 3.4 vCPU-hours."]}}